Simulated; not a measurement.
{"formula": "Y4Mg3Zn", "space_group": "P4/mmm", "property": "orbital make-up of the electronic states", "method": {"name": "r²SCAN, with Löwdin's projections of the states", "program": "our DFT code", "known_error": "In our tests on 61 crystals, our DFT code and VASP agreed within 0.05 eV on a centre and 1 point on a share nine times in ten, but another choice of orbitals often changes a share by 10 to 60% of itself, and typically moves a centre by 0.1 eV, or by 0.3 for an early metal's d and 0.7 for a metal's p."}, "notes": ["Our DFT code projects the states on free atoms' orbitals, made orthogonal by Löwdin's method, and our own script averages over energy, so counts and shares are approximate.", "A shell's centre is the mean energy of the middle 80% of its filled states, over all its element's atoms, and its marks are the means around their 10% and 90% points. Its count includes its share of the bonds, so a formally empty shell has one too.", "In our tests against measurement (in arXiv:1505.05245 and arXiv:2007.11150), r²SCAN put the d states of Zn and Cd 1.6 to 3.2 eV too high.", "Energies are from the Fermi level, and states are counted down to −17 eV. A shell may have gaps between its marks, so its centre is a mean and needn't be a level. Weight in a distant band can pull a mark far out, and the centre too.", "Densities of states are of both spins, and are converged to about 5%, except beside narrow peaks and in dips. Those at the Fermi level are averaged over about 0.1 eV, so beside a steep edge they take in its tail.", "The rest of the states lies in shells that aren't named, such as most elements' outer s, or in no orbital, as between the atoms. Most metals' empty p shells aren't projected on, so their neighbours' counts and shares take in part of that weight.", "The d shell of Y is wide enough to take in part of the neighbours' states, so its weight in the filled states and at the Fermi level can be too high."], "caution": "The crystal's structure or ground state is in some doubt; see the notes after the results.", "values": {"filled_shells": {"Y 4d": {"electrons_per_atom": 2.5, "centre_eV": -1.2, "lower_mark_eV": -3.2, "upper_mark_eV": -0.2}, "Zn 3d": {"electrons_per_atom": 9.9, "centre_eV": -7.07, "lower_mark_eV": -7.1, "upper_mark_eV": -7.0}}, "states_at_the_fermi_level_per_eV_per_atom": 0.83, "mean_states_per_eV_per_atom_in_ranges_from_the_fermi_level": {"−1.5 to 0 eV": 0.8, "−0.3 to 0 eV": 0.99, "0 to 0.3 eV": 0.82, "0 to 1.5 eV": 0.77}, "shares_at_the_fermi_level_percent": {"Y 4d": 75, "the rest": 25}, "states_at_the_fermi_level_per_eV_per_atom_of_its_element": {"Y 4d": 1.24, "Zn 3d": 0.021}}, "structure": {"cell": {"a": 3.707, "c": 15.368}, "sites": [["Y", "2g", 0, 0, 0.1304], ["Y", "2g", 0, 0, 0.3901], ["Mg", "1c", 0.5, 0.5, 0], ["Mg", "2h", 0.5, 0.5, 0.2577], ["Zn", "1d", 0.5, 0.5, 0.5]], "relaxed_in": "r²SCAN", "starting_structure": "a calculated one from the Alexandria database"}, "ground_state": {"method": "r²SCAN", "program": "our DFT code", "energy_above_hull_meV_per_atom": 5, "magnetic_order": "ferromagnetic", "kind_of_order_is_decided_in_this_method": false}, "notes_on_the_results": {"notes": ["Within 1.5 eV of the Fermi level the density of states, per eV and atom and averaged over about 0.1 eV, is highest (1.14) at the upper end of that range. Within 1.5 eV of the Fermi level it is lowest (0.44) at +0.80 eV.", "The remaining notes are on the crystal's structure and ground state.", "The magnetic order is undecided, since a rougher run with opposed spins, which are slight within the atomic spheres, ended near or below parallel spins and wasn't followed up. DFT often gives a metal weak moments that the real one lacks, so this one's may not be real."]}, "run_times": {"this_property": ["Our DFT code, r²SCAN single point with density of states, 2 runs (8 atoms, 1,620-point k-mesh for the density of states, spin-polarised): 38 s (300 k-points) and 85 s (900 k-points) on 16 vCPUs (AMD EPYC)."]}}